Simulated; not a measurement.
{"formula": "La8Sb4AsTe3", "space_group": "R-3m", "property": "electric field gradients and quadrupole couplings", "method": {"name": "r²SCAN+rVV10", "program": "dft", "known_error": "In our tests on 74 crystals, 83 quadrupole couplings of various elements lay typically 10% from the measured ones, and within 25% four times in five, though small ones can be far off."}, "notes": ["The gradients are for atoms at rest. Vzz is the tensor's principal value of largest size. A coupling is the size of eQVzz/h, for the isotope's tabulated quadrupole moment Q (Stone, IAEA, INDC(NDS)-0833, 2021). A site's number counts its element's sites in the structure's order.", "Spin–orbit coupling is left out, which can move the gradients at and beside Sb and Te. In our tests it moved some heavy elements' by next to nothing, and Bi's in Bi₂Se₃ by over half."], "structure": {"cell": {"a": 9.149, "c": 22.332}, "sites": [["La", "6c", 0, 0, 0.2527], ["La", "18h", 0.1611, 0.8389, 0.5831], ["Sb", "3a", 0, 0, 0], ["Sb", "9e", 0.5, 0, 0], ["As", "3b", 0, 0, 0.5], ["Te", "9d", 0.5, 0, 0.5]], "relaxed_in": "r²SCAN+rVV10", "starting_structure": "a calculated one from the Alexandria database"}, "values": {"sites": {"La1": {"Vzz_1e21_V_per_m2": 0.3, "asymmetry": 0.0, "isotope": "139La", "quadrupole_coupling_size_MHz": 1.51, "highest_NQR_line_MHz": 0.323}, "La2": {"Vzz_1e21_V_per_m2": -1.99, "asymmetry": 0.14, "isotope": "139La", "quadrupole_coupling_size_MHz": 9.9, "highest_NQR_line_MHz": 2.12}, "Sb1": {"Vzz_1e21_V_per_m2": 1.63, "asymmetry": 0.0, "isotope": "121Sb", "quadrupole_coupling_size_MHz": 21.4, "highest_NQR_line_MHz": 6.41}, "Sb2": {"Vzz_1e21_V_per_m2": 1.46, "asymmetry": 0.21, "isotope": "121Sb", "quadrupole_coupling_size_MHz": 19.2, "highest_NQR_line_MHz": 5.71}, "As": {"Vzz_1e21_V_per_m2": -1.05, "asymmetry": 0.0, "Vzz_axis": "along c", "isotope": "75As", "quadrupole_coupling_size_MHz": 7.9, "highest_NQR_line_MHz": 3.95}, "Te": {"Vzz_1e21_V_per_m2": -2.02, "asymmetry": 0.47}}}, "ground_state": {"method": "r²SCAN+rVV10", "program": "dft", "energy_above_hull_meV_per_atom": 18, "magnetic_order": "none"}, "notes_on_the_results": {"notes": ["By Löwdin's projections, As's p orbital along the axis of Vzz holds 1.33 electrons, and the two across it 1.34 each on average. These counts move charge from anions to cations, so they compare only between sites with like neighbours, and to about 0.03 electron. In our tests an imbalance of under 0.2 electron followed the gradient poorly.", "At La1, La2, Sb1, Sb2 and Te, a coarser mesh of k-points may change the gradient by up to a quarter, or by 0.04 × 10²¹ V/m² where it is small."]}, "run_times": {"this_property": ["r²SCAN+rVV10 single point with electric field gradients, 2 runs (16 atoms): 17 s (7×7×7 k-mesh) and 18 s (6×6×6 k-mesh) on 16 vCPUs (AMD EPYC).", "r²SCAN+rVV10 single point (16 atoms, 432 k-points): 32 s on 16 vCPUs (AMD EPYC).", "Together these used 18 vCPU-minutes."]}}